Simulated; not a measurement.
{"formula": "SrZnSn(PO4)2", "space_group": "P-1", "property": "electronic permittivity and Born charges", "method": {"name": "HSE06 perturbation theory, with the ions held, on the structure from r²SCAN", "program": "dft", "known_error": "In our tests of HSE06 on 19 crystals without moments, the electronic permittivity was typically 2% from the measured one, and at worst 35% too low."}, "notes": ["The indices and the reflectance, at normal incidence, hold well below the gap and above the vibrations, and the polarisability is by Clausius and Mossotti's relation. A single permittivity is a mean over directions, and the single index and the reflectance follow from the mean electronic permittivity. The principal indices are listed lowest first, and the birefringence is their spread.", "Tensors have x along a and y in the plane of a and b, and a Born tensor is that of the atom at its site's listed position, with a row for each direction of the field. An element's sites are numbered in the structure's order.", "The structure's stability wasn't tested in HSE06.", "The values leave out spin–orbit coupling.", "The remaining notes are on the crystal's structure and ground state.", "The gap in r²SCAN is typically 20 to 30% too narrow, by our tests."], "caution": "Some of these results are doubtful; see the notes after them.", "structure": {"cell": {"a": 5.343, "b": 8.291, "c": 9.474, "alpha": 109.89, "beta": 106.34, "gamma": 93.36}, "sites": [["Sr", "2i", 0.1144, 0.2622, 0.5089], ["Zn", "2i", 0.399, 0.6959, 0.8895], ["Sn", "2i", 0.0083, 0.8383, 0.1144], ["P", "2i", 0.1807, 0.5184, 0.245], ["P", "2i", 0.4513, 0.9776, 0.7365], ["O", "2i", 0.0516, 0.6052, 0.9014], ["O", "2i", 0.1328, 0.7083, 0.2697], ["O", "2i", 0.1704, 0.4918, 0.3937], ["O", "2i", 0.2441, 0.0419, 0.6331], ["O", "2i", 0.3048, 0.8215, 0.7501], ["O", "2i", 0.3061, 0.0676, 0.3169], ["O", "2i", 0.4473, 0.4982, 0.2125], ["O", "2i", 0.4055, 0.8735, 0.0958]], "relaxed_in": "r²SCAN", "starting_structure": "a calculated one from the Alexandria database"}, "values": {"electronic_permittivity": 2.98, "refractive_index": 1.73, "principal_refractive_indices": [1.698, 1.719, 1.762], "birefringence": 0.063, "reflectance_below_the_gap": 0.071, "electronic_polarisability_Å3_per_formula_unit": 17.7, "electronic_permittivity_tensor": [[3.1, 0.03, 0.01], [0.03, 2.95, 0.02], [0.01, 0.02, 2.89]], "born_charges_e": [{"site": "Sr", "mean": 2.7, "tensor": [[2.42, -0.09, -0.04], [-0.06, 2.65, 0.08], [-0.18, -0.08, 3.03]]}, {"site": "Zn", "mean": 2.23, "tensor": [[2.61, -0.08, -0.23], [-0.02, 2.13, 0.03], [-0.05, 0.19, 1.96]]}, {"site": "Sn", "mean": 2.8, "tensor": [[3.03, -0.13, -0.15], [-0.2, 2.7, 0.08], [-0.03, 0.26, 2.66]]}, {"site": "P1", "mean": 3.56, "tensor": [[3.29, 0.13, -0.06], [-0.3, 3.96, 0.66], [0.03, -0.28, 3.43]]}, {"site": "P2", "mean": 3.24, "tensor": [[3.96, -0.09, 0.47], [0.46, 3.02, -0.01], [0.43, -0.17, 2.74]]}, {"site": "O1", "mean": -1.86, "tensor": [[-1.79, -0.19, -0.11], [-0.2, -1.62, -0.96], [-0.15, -0.72, -2.18]]}, {"site": "O2", "mean": -1.96, "tensor": [[-1.12, 0.33, 0.1], [0.71, -3.29, 0.51], [-0.03, 0.56, -1.47]]}, {"site": "O3", "mean": -1.76, "tensor": [[-1.3, -0.12, 0.33], [-0.1, -1.89, 0.35], [0.43, 0.6, -2.1]]}, {"site": "O4", "mean": -1.73, "tensor": [[-1.81, 0.45, -0.31], [0.22, -1.63, 0.33], [-0.3, 0.5, -1.76]]}, {"site": "O5", "mean": -1.72, "tensor": [[-1.52, -0.31, -0.13], [-0.39, -2.28, 0.32], [-0.15, 0.32, -1.35]]}, {"site": "O6", "mean": -1.83, "tensor": [[-2.57, 0.07, 0.1], [-0.25, -1.2, -0.49], [-0.09, -0.45, -1.73]]}, {"site": "O7", "mean": -1.74, "tensor": [[-2.49, 0.12, 0.17], [0.52, -1.42, -0.45], [0.24, -0.23, -1.32]]}, {"site": "O8", "mean": -1.92, "tensor": [[-2.71, -0.11, -0.14], [-0.38, -1.14, -0.46], [-0.14, -0.51, -1.92]]}]}, "ground_state": {"method": "r²SCAN", "program": "dft", "energy_above_hull_meV_per_atom": 38, "magnetic_order": "none"}, "notes_on_the_results": {"notes": ["Those differ slightly, which adds to the error of any difference between the runs, and can by itself fail a check.", "The field's k-mesh was a little too coarse. So HSE06's response is corrected by two thirds of the change that r²SCAN shows from that mesh to a converged one, since HSE06's electronic permittivity changed by about that share in our tests. Uncorrected, the mean electronic permittivity is 2.97."]}, "run_times": {"this_property": ["HSE06 single point (26 atoms, 12 k-points): 23 s on 16 vCPUs (Intel Xeon).", "HSE06 DFPT permittivity and Born charges with their ground state (26 atoms, 12 k-points): 15 min on 16 vCPUs (Intel Xeon).", "r²SCAN DFPT permittivity and Born charges with their ground state (26 atoms, 12 k-points): 89 s on 16 vCPUs (Intel Xeon).", "r²SCAN DFPT permittivity and Born charges with their ground state (26 atoms, 36 k-points, further k-points of its own for the field's response): 55 s on 16 vCPUs (Intel Xeon).", "Together these used 4.8 vCPU-hours."]}}